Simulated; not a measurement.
{"material": "Zr₃Ir on Si(110)", "family": "metallic compounds on silicon and germanium", "design": {"semiconductor": "Si", "face": "(110)", "contact": "Zr3Ir"}, "name": "Zr₃Ir on Si(110)", "semiconductor": "Si", "semiconductor_face": "(110)", "contact": "Zr3Ir", "contact_structure": "relaxed from COD 2020030", "contact_space_group": "I-42m", "spin": "none, so any magnetic order is left out", "terminating_element": null, "segregated_element": null, "method": "Periodic cells of alternating semiconductor and contact, each with two interfaces and its own orientation of the contact, which takes the strain. The learned potential PET-MAD chose each cell's endings and arrangement. Our DFT code then relaxed all but the semiconductor's middle in r²SCAN (PAW, 480 eV). A barrier joins r²SCAN's Fermi level to the bulk's HSE06 band edges through the electrostatic potential in that middle, with spin–orbit coupling in the valence edge. It and the interface energy are means of the cell's two interfaces. The interface energy is against the bulk semiconductor and the strained contact, whose strain energy is the learned potential's, at the chemical potentials given, which are in the middle of any range that is left free, and against the pure element for any added atoms. That with no reservoir has each cell at the potentials that favour it least, of those that the two crystals allow. A relaxation has settled once its forces are under 0.12 eV/Å and the next step promises under 0.03 eV, or once they are under 0.35 eV/Å and two steps have gained under 0.03 eV.", "check_against_measurements": {"summary": "This method failed its comparison with measurements on such contacts. Against published barriers of 12 compound contacts on Si and Ge, half of them sputtered nitrides and most with one reading, it was 0.30 eV off (root mean square). The difference between two contacts was 0.36 eV off, which is worse than the 0.26 eV of predicting none, and had the right sign in only 7 of 18 pairs that differ by 0.2 eV or more. Three of the nitrides, including the worst miss, had an amorphous layer at the interface, which the calculation lacks, but it fails without them too. SiGe and interface energies are unchecked. So these values are this method's, and aren't known to be a real contact's.", "properties": {}}, "notes": ["every interface is clean and at 0 K; the search lets the outer 3 to 4 Å of each crystal mix, which for a reactive metal can take up most or all of the contact, as that may be only 11 Å thick", "the search is short and can miss the lowest arrangement, and the barriers have no image lowering or band bending", "the k-mesh is shifted to leave out the zone's centre, so states at a band's very edge aren't sampled; a negative barrier means that the Fermi level lies in the band, and its size is rough", "VASP supplied the band edges' small steps from the k-mesh to the true extrema, and the spin–orbit shift"], "caution": "Some of these results are doubtful; see the notes after them.", "electron_barrier_eV": 0.21, "hole_barrier_eV": 0.91, "hse06_band_gap_eV": 1.12, "interface_energy_J_per_m2": -0.2, "interface_energy_with_no_reservoir_J_per_m2": 0.04, "values_are": "means over the cells", "cells_without_a_result": 0, "barrier_standard_error_eV": 0.1, "barrier_standard_error_is": "from the 0.14 eV by which such a contact's cells usually scatter", "chemical_potentials_against_the_elements_eV": {"Si": 0.0, "Zr": -0.39, "Ir": -1.16}, "cells": [{"contact_face": "(110)", "contact_strains_percent": [1.0, -5.0], "area_angstrom2": 83.7, "formula": "Ir17Si104Zr43", "electron_barrier_eV": 0.24, "hole_barrier_eV": 0.88, "interface_energy_J_per_m2": -0.24, "rough_electron_barriers_at_the_semiconductors_upper_and_lower_faces_from_the_field_in_its_middle_eV": [0.4, 0.08], "depth_of_the_deepest_atom_whose_bonding_differs_from_the_bulks_angstrom": 4.1, "k_mesh": [6, 2, 1], "largest_force_eV_per_angstrom": 0.064, "relaxation_settled": true, "thickest_mixed_layer_angstrom": 2.5, "contact_atoms": 60, "contact_atoms_over_3.6_angstrom_from_the_semiconductors": 32, "structure_from_the_learned_potential": {"lattice_angstrom": [[0.0, 5.44, 0.0], [-15.386, 0.0, 0.0], [5.212, -2.596, 38.219]], "species": ["Zr", "Zr", "Zr", "Zr", "Zr", "Zr", "Zr", "Zr", "Ir", "Ir", "Ir", "Ir", "Zr", "Zr", "Si", "Si", "Si", "Si", "Si", "Si", "Si", "Si", "Si", "Zr", "Zr", "Si", "Si", "Si", "Si", "Si", "Si", "Si", "Si", "Si", "Si", "Si", "Si", "Si", "Si", "Si", "Si", "Si", "Si", "Si", "Si", "Si", "Si", "Si", "Si", "Si", "Si", "Si", "Si", "Si", "Si", "Si", "Si", "Si", "Si", "Si", "Si", "Si", "Si", "Si", "Si", "Si", "Si", "Si", "Si", "Si", "Si", "Si", "Si", "Si", "Si", "Si", "Si", "Si", "Si", "Si", "Si", "Si", "Si", "Si", "Si", "Si", "Si", "Si", "Si", "Si", "Si", "Si", "Si", "Si", "Si", "Si", "Si", "Si", "Si", "Si", "Si", "Si", "Si", "Si", "Si", "Si", "Si", "Si", "Si", "Si", "Si", "Zr", "Si", "Ir", "Si", "Si", "Si", "Si", "Si", "Si", "Si", "Si", "Zr", "Zr", "Ir", "Ir", "Ir", "Ir", "Zr", "Zr", "Zr", "Zr", "Zr", "Zr", "Zr", "Zr", "Zr", "Zr", "Zr", "Zr", "Ir", "Ir", "Ir", "Ir", "Zr", "Zr", "Zr", "Zr", "Zr", "Zr", "Zr", "Zr", "Zr", "Zr", "Zr", "Zr", "Ir", "Ir", "Ir", "Ir", "Zr", "Zr", "Zr", "Zr"], "cartesian_positions_angstrom": [[-14.222, 1.909, -15.772], [-6.484, 4.705, -15.63], [-14.245, 4.625, -14.574], [-6.512, 1.987, -14.315], [-9.176, 3.494, -14.127], [-11.537, 0.501, -14.217], [-3.824, 3.462, -14.041], [-1.511, 0.595, -13.965], [-11.984, 3.182, -13.71], [-1.025, 3.171, -13.372], [-8.813, 0.685, -13.357], [-4.246, 0.694, -13.168], [-14.11, 1.921, -12.414], [-6.632, 4.743, -12.269], [-10.491, 1.988, -12.222], [-15.265, 4.841, -12.045], [-12.906, 4.704, -12.085], [-2.671, 2.051, -11.895], [-7.906, 2.369, -11.808], [-5.41, 2.272, -11.686], [-3.967, 4.358, -11.487], [-9.346, 4.58, -11.462], [-11.526, 0.478, -10.466], [-1.463, 3.823, -10.232], [-11.562, 3.175, -10.121], [-9.142, 1.766, -9.798], [-14.268, 2.369, -9.784], [-15.084, 0.218, -9.711], [-7.739, 5.322, -9.65], [-5.77, 1.251, -9.589], [-1.957, 1.184, -9.616], [-3.888, 5.33, -9.374], [-11.504, 4.272, -7.728], [-15.347, 4.112, -7.744], [-5.824, 2.657, -7.686], [-9.618, 2.797, -7.71], [-1.888, 2.633, -7.674], [-7.685, 4.096, -7.667], [-13.381, 2.823, -7.657], [-3.855, 3.924, -7.566], [-13.468, 1.37, -5.795], [-9.607, 1.387, -5.796], [-5.778, 1.339, -5.752], [-1.914, 1.322, -5.737], [-11.527, 0.053, -5.754], [-7.698, 0.01, -5.754], [-3.853, -0.018, -5.752], [-0.005, -0.002, -5.787], [-11.539, 4.08, -3.846], [-7.693, 4.08, -3.846], [-3.846, 4.08, -3.846], [0.0, 4.08, -3.846], [-9.616, 2.72, -3.846], [-5.77, 2.72, -3.846], [-1.923, 2.72, -3.846], [-13.462, 2.72, -3.846], [-9.616, 1.36, -1.923], [-5.77, 1.36, -1.923], [-1.923, 1.36, -1.923], [-13.462, 1.36, -1.923], [-7.693, 0.0, -1.923], [-3.846, 0.0, -1.923], [0.0, 0.0, -1.923], [-11.539, 0.0, -1.923], [-7.693, 4.08, 0.0], [-3.846, 4.08, 0.0], [0.0, 4.08, 0.0], [-11.539, 4.08, 0.0], [-5.77, 2.72, 0.0], [-1.923, 2.72, 0.0], [-13.462, 2.72, 0.0], [-9.616, 2.72, 0.0], [-5.77, 1.36, 1.923], [-1.923, 1.36, 1.923], [-13.462, 1.36, 1.923], [-9.616, 1.36, 1.923], [-3.846, 0.0, 1.923], [0.0, 0.0, 1.923], [-11.539, 0.0, 1.923], [-7.693, 0.0, 1.923], [-3.846, 4.08, 3.846], [0.0, 4.08, 3.846], [-11.539, 4.08, 3.846], [-7.693, 4.08, 3.846], [-1.923, 2.72, 3.846], [-13.462, 2.72, 3.846], [-9.616, 2.72, 3.846], [-5.77, 2.72, 3.846], [-1.901, 1.381, 5.792], [-13.472, 1.36, 5.791], [-9.606, 1.354, 5.784], [-5.809, 1.353, 5.783], [0.003, -0.009, 5.801], [-11.537, 0.0, 5.761], [-7.707, -0.033, 5.797], [-3.852, 0.069, 5.679], [-3.876, 3.998, 7.437], [-11.536, 4.003, 7.622], [-7.685, 4.069, 7.749], [-13.483, 2.723, 7.729], [-15.362, 4.143, 7.787], [-9.586, 2.683, 7.736], [-1.88, 2.745, 7.742], [-5.784, 2.64, 7.78], [-4.0, 0.588, 8.624], [-11.593, 5.395, 9.454], [-1.957, 1.317, 9.663], [-9.674, 1.259, 9.636], [-13.4, 1.421, 9.694], [-7.687, 5.324, 9.752], [-15.332, 0.068, 9.761], [-3.825, 3.394, 10.042], [-6.111, 1.649, 9.984], [-4.026, 0.66, 10.992], [-11.517, 4.419, 11.536], [-5.922, 4.694, 11.724], [-10.037, 2.319, 11.741], [-7.528, 2.411, 11.953], [-12.877, 2.319, 11.873], [-0.153, 4.634, 11.952], [-2.542, 4.605, 12.177], [-4.933, 2.34, 12.4], [-8.783, 4.819, 12.339], [-1.468, 1.902, 12.41], [-11.258, 0.776, 13.229], [-6.66, 0.786, 13.589], [-14.478, 3.215, 13.579], [-3.412, 3.26, 14.022], [-13.919, 0.609, 13.919], [-3.929, 0.554, 14.255], [-11.667, 3.519, 14.06], [-6.317, 3.568, 14.329], [-8.989, 2.061, 14.396], [-1.175, 4.724, 14.601], [-1.198, 1.994, 15.821], [-8.984, 4.793, 15.731], [-13.874, 3.461, 16.346], [-6.233, 0.812, 16.368], [-3.991, 3.457, 16.532], [-11.727, 0.792, 16.232], [-6.78, 3.501, 16.941], [-14.364, 0.734, 16.76], [-11.189, 3.511, 16.733], [-3.49, 0.738, 16.979], [-9.028, 2.013, 17.602], [-1.198, 4.76, 17.74], [-5.769, 2.157, 19.173], [-13.526, 4.887, 19.154], [-10.481, 4.918, 19.123], [-2.662, 2.218, 19.23], [-12.118, 2.155, 19.135], [-4.462, 4.892, 19.19], [-7.575, 4.944, 19.138], [-15.159, 2.215, 19.178], [-9.032, 2.011, 20.573], [-1.238, 4.756, 20.711], [-6.75, 3.456, 21.348], [-14.435, 0.822, 21.54], [-11.25, 3.472, 21.505], [-3.486, 0.792, 21.458], [-6.251, 0.728, 21.884], [-13.912, 3.547, 22.038], [-11.737, 0.764, 21.995], [-3.998, 3.54, 21.988]]}, "structure_relaxed_in_r2scan": {"lattice_angstrom": [[0.0, 5.44, 0.0], [-15.386, 0.0, 0.0], [5.134, -2.531, 38.13]], "species": ["Zr", "Zr", "Zr", "Zr", "Zr", "Zr", "Zr", "Zr", "Ir", "Ir", "Ir", "Ir", "Zr", "Zr", "Si", "Si", "Si", "Si", "Si", "Si", "Si", "Si", "Si", "Zr", "Zr", "Si", "Si", "Si", "Si", "Si", "Si", "Si", "Si", "Si", "Si", "Si", "Si", "Si", "Si", "Si", "Si", "Si", "Si", "Si", "Si", "Si", "Si", "Si", "Si", "Si", "Si", "Si", "Si", "Si", "Si", "Si", "Si", "Si", "Si", "Si", "Si", "Si", "Si", "Si", "Si", "Si", "Si", "Si", "Si", "Si", "Si", "Si", "Si", "Si", "Si", "Si", "Si", "Si", "Si", "Si", "Si", "Si", "Si", "Si", "Si", "Si", "Si", "Si", "Si", "Si", "Si", "Si", "Si", "Si", "Si", "Si", "Si", "Si", "Si", "Si", "Si", "Si", "Si", "Si", "Si", "Si", "Si", "Si", "Si", "Si", "Si", "Zr", "Si", "Ir", "Si", "Si", "Si", "Si", "Si", "Si", "Si", "Si", "Zr", "Zr", "Ir", "Ir", "Ir", "Ir", "Zr", "Zr", "Zr", "Zr", "Zr", "Zr", "Zr", "Zr", "Zr", "Zr", "Zr", "Zr", "Ir", "Ir", "Ir", "Ir", "Zr", "Zr", "Zr", "Zr", "Zr", "Zr", "Zr", "Zr", "Zr", "Zr", "Zr", "Zr", "Ir", "Ir", "Ir", "Ir", "Zr", "Zr", "Zr", "Zr"], "cartesian_positions_angstrom": [[-14.165, 1.855, -15.64], [-6.376, 4.659, -15.624], [-14.114, 4.511, -14.412], [-6.37, 1.897, -14.321], [-9.04, 3.374, -14.098], [-11.516, 0.508, -14.021], [-3.749, 3.433, -13.979], [-1.436, 0.529, -13.934], [-11.808, 3.164, -13.244], [-0.943, 3.117, -13.291], [-8.696, 0.574, -13.41], [-4.143, 0.614, -13.139], [-14.109, 1.829, -12.305], [-6.634, 4.668, -12.266], [-10.231, 1.838, -12.017], [-15.299, 4.795, -11.911], [-12.932, 4.662, -11.804], [-2.581, 2.007, -11.858], [-7.773, 2.271, -11.857], [-5.322, 2.2, -11.699], [-4.045, 4.304, -11.416], [-10.15, 4.56, -11.874], [-11.577, 0.198, -10.106], [-1.58, 3.83, -10.148], [-11.628, 2.878, -10.01], [-8.995, 1.717, -9.854], [-14.383, 2.42, -9.72], [-15.157, 0.245, -9.614], [-7.61, 5.282, -9.709], [-5.762, 1.328, -9.531], [-1.998, 1.172, -9.56], [-3.944, 5.346, -9.336], [-11.498, 4.318, -7.802], [-15.307, 4.108, -7.761], [-5.811, 2.706, -7.642], [-9.604, 2.804, -7.786], [-1.907, 2.633, -7.644], [-7.677, 4.135, -7.684], [-13.359, 2.807, -7.643], [-3.848, 3.955, -7.52], [-13.462, 1.364, -5.791], [-9.619, 1.418, -5.833], [-5.789, 1.341, -5.747], [-1.901, 1.323, -5.721], [-11.52, 0.046, -5.774], [-7.719, 0.016, -5.756], [-3.847, 0.008, -5.728], [-0.002, -0.013, -5.792], [-11.539, 4.08, -3.846], [-7.693, 4.08, -3.846], [-3.846, 4.08, -3.846], [0.0, 4.08, -3.846], [-9.616, 2.72, -3.846], [-5.77, 2.72, -3.846], [-1.923, 2.72, -3.846], [-13.462, 2.72, -3.846], [-9.616, 1.36, -1.923], [-5.77, 1.36, -1.923], [-1.923, 1.36, -1.923], [-13.462, 1.36, -1.923], [-7.693, 0.0, -1.923], [-3.846, 0.0, -1.923], [0.0, 0.0, -1.923], [-11.539, 0.0, -1.923], [-7.693, 4.08, 0.0], [-3.846, 4.08, 0.0], [0.0, 4.08, 0.0], [-11.539, 4.08, 0.0], [-5.77, 2.72, 0.0], [-1.923, 2.72, 0.0], [-13.462, 2.72, 0.0], [-9.616, 2.72, 0.0], [-5.77, 1.36, 1.923], [-1.923, 1.36, 1.923], [-13.462, 1.36, 1.923], [-9.616, 1.36, 1.923], [-3.846, 0.0, 1.923], [0.0, 0.0, 1.923], [-11.539, 0.0, 1.923], [-7.693, 0.0, 1.923], [-3.846, 4.08, 3.846], [0.0, 4.08, 3.846], [-11.539, 4.08, 3.846], [-7.693, 4.08, 3.846], [-1.923, 2.72, 3.846], [-13.462, 2.72, 3.846], [-9.616, 2.72, 3.846], [-5.77, 2.72, 3.846], [-1.894, 1.392, 5.799], [-13.476, 1.367, 5.789], [-9.597, 1.35, 5.782], [-5.807, 1.372, 5.788], [0.006, -0.005, 5.801], [-11.542, 0.012, 5.751], [-7.691, -0.042, 5.809], [-3.853, 0.086, 5.668], [-3.891, 3.994, 7.401], [-11.537, 4.019, 7.602], [-7.656, 4.058, 7.778], [-13.477, 2.717, 7.733], [-15.353, 4.149, 7.791], [-9.59, 2.714, 7.707], [-1.87, 2.759, 7.741], [-5.776, 2.568, 7.84], [-4.013, 0.498, 8.713], [-11.586, 5.401, 9.443], [-1.971, 1.289, 9.615], [-9.693, 1.311, 9.603], [-13.4, 1.41, 9.703], [-7.781, 5.322, 9.786], [-15.343, 0.055, 9.785], [-3.894, 3.27, 9.97], [-6.184, 1.626, 10.13], [-4.067, 0.586, 11.043], [-11.423, 4.376, 11.51], [-5.838, 4.538, 11.836], [-9.976, 2.3, 11.766], [-7.492, 2.346, 12.056], [-12.859, 2.304, 11.86], [-0.203, 4.591, 11.952], [-2.624, 4.482, 12.197], [-4.694, 2.397, 12.468], [-8.718, 4.753, 12.414], [-1.529, 1.851, 12.419], [-11.21, 0.718, 13.225], [-6.564, 0.73, 13.671], [-14.449, 3.196, 13.538], [-3.275, 3.198, 14.228], [-13.895, 0.609, 13.906], [-3.921, 0.455, 14.302], [-11.663, 3.485, 14.032], [-6.283, 3.476, 14.384], [-8.991, 2.017, 14.435], [-1.117, 4.762, 14.573], [-1.241, 2.026, 15.789], [-9.034, 4.765, 15.71], [-13.92, 3.426, 16.287], [-6.297, 0.721, 16.438], [-4.068, 3.406, 16.697], [-11.727, 0.753, 16.247], [-6.831, 3.433, 16.993], [-14.394, 0.718, 16.755], [-11.229, 3.48, 16.707], [-3.523, 0.707, 16.988], [-9.088, 1.968, 17.598], [-1.222, 4.776, 17.702], [-5.828, 2.086, 19.238], [-13.509, 4.842, 19.102], [-10.506, 4.888, 19.104], [-2.707, 2.17, 19.256], [-12.131, 2.11, 19.123], [-4.543, 4.842, 19.235], [-7.602, 4.86, 19.23], [-15.167, 2.192, 19.138], [-9.015, 1.998, 20.627], [-1.231, 4.74, 20.684], [-6.787, 3.428, 21.49], [-14.416, 0.807, 21.518], [-11.233, 3.472, 21.49], [-3.514, 0.741, 21.43], [-6.282, 0.71, 21.965], [-13.918, 3.539, 21.954], [-11.699, 0.77, 21.967], [-4.0, 3.48, 21.966]]}}, {"contact_face": "(110)", "contact_strains_percent": [1.5, -5.4], "area_angstrom2": 83.7, "formula": "Ir16Si105Zr43", "electron_barrier_eV": 0.19, "hole_barrier_eV": 0.93, "interface_energy_J_per_m2": -0.16, "k_mesh": [4, 4, 1], "largest_force_eV_per_angstrom": 0.092, "relaxation_settled": true, "thickest_mixed_layer_angstrom": 2.1, "contact_atoms": 59, "contact_atoms_over_3.6_angstrom_from_the_semiconductors": 32, "structure_from_the_learned_potential": {"lattice_angstrom": [[-7.693, 0.0, 0.0], [-3.846, -10.879, 0.0], [-3.617, -0.183, 38.319]], "species": ["Zr", "Zr", "Zr", "Zr", "Zr", "Zr", "Zr", "Zr", "Ir", "Ir", "Ir", "Ir", "Zr", "Zr", "Si", "Si", "Si", "Si", "Si", "Si", "Si", "Si", "Si", "Zr", "Si", "Si", "Si", "Si", "Si", "Si", "Si", "Si", "Si", "Si", "Si", "Si", "Si", "Si", "Si", "Si", "Si", "Si", "Si", "Si", "Si", "Si", "Si", "Si", "Si", "Si", "Si", "Si", "Si", "Si", "Si", "Si", "Si", "Si", "Si", "Si", "Si", "Si", "Si", "Si", "Si", "Si", "Si", "Si", "Si", "Si", "Si", "Si", "Si", "Si", "Si", "Si", "Si", "Si", "Si", "Si", "Si", "Si", "Si", "Si", "Si", "Si", "Si", "Si", "Si", "Si", "Si", "Si", "Si", "Si", "Si", "Si", "Si", "Si", "Si", "Si", "Si", "Si", "Si", "Si", "Si", "Si", "Si", "Si", "Si", "Si", "Si", "Si", "Zr", "Zr", "Si", "Si", "Si", "Si", "Si", "Si", "Si", "Si", "Zr", "Zr", "Ir", "Ir", "Ir", "Ir", "Zr", "Zr", "Zr", "Zr", "Zr", "Zr", "Zr", "Zr", "Zr", "Zr", "Zr", "Zr", "Ir", "Ir", "Ir", "Ir", "Zr", "Zr", "Zr", "Zr", "Zr", "Zr", "Zr", "Zr", "Zr", "Zr", "Zr", "Zr", "Ir", "Ir", "Ir", "Ir", "Zr", "Zr", "Zr", "Zr"], "cartesian_positions_angstrom": [[-3.639, -5.22, -15.782], [-9.395, -10.652, -15.713], [-10.306, -7.944, -14.541], [-4.631, -2.478, -14.571], [-2.717, -0.171, -14.142], [-8.493, -5.359, -14.205], [-7.535, -1.993, -14.024], [-5.541, -7.33, -13.904], [-2.266, -3.159, -13.806], [-7.845, -8.627, -13.546], [-5.973, -4.517, -13.504], [-4.076, -10.165, -13.3], [-3.536, -5.288, -12.441], [-9.17, -10.526, -12.232], [-9.105, -7.037, -12.187], [-5.948, -9.401, -12.02], [-3.471, -8.266, -11.956], [-3.588, -1.674, -11.91], [-5.75, -2.753, -11.783], [-7.027, -5.752, -11.809], [-7.695, -1.02, -11.528], [-1.584, -2.767, -11.563], [-5.082, -7.04, -10.912], [-7.469, -7.97, -10.296], [-3.944, -0.225, -9.681], [-1.883, -4.052, -9.631], [-5.724, -3.806, -9.593], [-9.644, -9.539, -9.634], [-3.916, -5.304, -9.614], [-5.795, -9.889, -9.577], [-7.58, -5.215, -9.542], [-7.609, -0.076, -9.434], [-5.731, -8.218, -7.797], [-9.575, -8.098, -7.764], [-3.84, -6.775, -7.766], [-1.97, -2.72, -7.68], [-7.608, -6.766, -7.719], [-3.882, -1.362, -7.634], [-5.771, -2.678, -7.577], [-7.714, -1.413, -7.559], [-9.603, -9.481, -5.806], [-5.783, -9.492, -5.784], [-5.745, -4.114, -5.746], [-1.933, -4.098, -5.777], [-7.681, -5.434, -5.762], [-3.837, -5.48, -5.78], [-3.846, 0.034, -5.76], [-0.006, 0.048, -5.74], [-7.693, -6.8, -3.846], [-3.846, -6.8, -3.846], [-3.846, -1.36, -3.846], [-7.693, -1.36, -3.846], [-5.77, -2.72, -3.846], [-1.923, -2.72, -3.846], [-5.77, -8.159, -3.846], [-9.616, -8.159, -3.846], [-5.77, -4.08, -1.923], [-1.923, -4.08, -1.923], [-5.77, -9.519, -1.923], [-9.616, -9.519, -1.923], [-3.846, 0.0, -1.923], [0.0, 0.0, -1.923], [-3.846, -5.44, -1.923], [-7.693, -5.44, -1.923], [-3.846, -1.36, 0.0], [-7.693, -1.36, 0.0], [-3.846, -6.8, 0.0], [-7.693, -6.8, 0.0], [-5.77, -8.159, 0.0], [-9.616, -8.159, 0.0], [-1.923, -2.72, 0.0], [-5.77, -2.72, 0.0], [-5.77, -9.519, 1.923], [-9.616, -9.519, 1.923], [-1.923, -4.08, 1.923], [-5.77, -4.08, 1.923], [-3.846, -5.44, 1.923], [-7.693, -5.44, 1.923], [0.0, 0.0, 1.923], [-3.846, 0.0, 1.923], [-3.846, -6.8, 3.846], [-7.693, -6.8, 3.846], [-7.693, -1.36, 3.846], [-3.846, -1.36, 3.846], [-1.923, -2.72, 3.846], [-5.77, -2.72, 3.846], [-9.616, -8.159, 3.846], [-5.77, -8.159, 3.846], [-1.9, -4.096, 5.755], [-5.795, -4.064, 5.805], [-9.622, -9.52, 5.782], [-5.777, -9.507, 5.813], [-0.008, 0.018, 5.777], [-3.858, 0.014, 5.741], [-7.689, -5.465, 5.796], [-3.848, -5.403, 5.699], [-3.779, -6.911, 7.475], [-3.864, -1.407, 7.593], [-1.932, -2.678, 7.614], [-7.693, -6.763, 7.779], [-7.755, -1.302, 7.717], [-5.842, -2.692, 7.749], [-5.771, -8.128, 7.775], [-9.538, -8.25, 7.785], [-3.826, -5.338, 9.121], [-3.664, -0.013, 9.421], [-1.969, -3.931, 9.561], [-5.78, -4.141, 9.636], [-7.852, -5.411, 9.713], [-9.593, -9.912, 9.637], [-0.14, -0.09, 9.738], [-6.022, -9.171, 9.9], [-3.569, -7.946, 10.157], [-3.844, -4.92, 11.624], [-5.268, -2.628, 11.465], [-9.208, -6.609, 11.434], [-3.728, -0.894, 11.543], [-1.772, -2.896, 11.795], [-7.252, -8.216, 11.886], [-7.334, -1.881, 11.973], [-9.637, -9.31, 12.041], [-5.06, -7.218, 12.267], [-5.133, -10.659, 12.255], [-7.043, -5.37, 12.516], [-7.754, -10.155, 13.326], [-1.846, -4.829, 13.458], [-3.772, -8.771, 13.594], [-5.8, -3.322, 13.728], [-3.451, -2.132, 13.964], [-9.146, -7.458, 14.145], [-6.332, -0.343, 14.096], [-4.392, -5.623, 14.41], [-8.27, -2.739, 14.546], [-6.26, -8.124, 14.571], [-1.479, 0.043, 15.708], [-7.222, -5.391, 15.889], [-3.411, -8.45, 16.375], [-5.346, -2.93, 16.394], [-2.413, -4.887, 16.431], [-8.231, -10.353, 16.333], [-8.708, -7.495, 16.867], [-2.95, -1.996, 16.758], [-4.838, -5.925, 17.008], [-6.773, -0.443, 16.84], [-6.263, -8.187, 17.694], [-8.218, -2.644, 17.684], [-9.016, -9.149, 19.189], [-3.256, -3.696, 19.159], [-3.513, -6.933, 19.201], [-5.46, -1.452, 19.152], [-8.512, -5.823, 19.2], [-2.756, -0.389, 19.163], [-5.983, -4.654, 19.182], [-4.042, -10.141, 19.184], [-6.276, -8.16, 20.687], [-8.226, -2.65, 20.632], [-4.842, -5.941, 21.427], [-6.769, -0.441, 21.453], [-8.705, -7.501, 21.588], [-2.958, -2.006, 21.532], [-8.212, -10.366, 22.009], [-2.447, -4.91, 21.916], [-3.387, -8.434, 22.03], [-5.358, -2.963, 21.888]]}, "structure_relaxed_in_r2scan": {"lattice_angstrom": [[-7.693, 0.0, 0.0], [-3.846, -10.879, 0.0], [-3.656, -0.132, 38.29]], "species": ["Zr", "Zr", "Zr", "Zr", "Zr", "Zr", "Zr", "Zr", "Ir", "Ir", "Ir", "Ir", "Zr", "Zr", "Si", "Si", "Si", "Si", "Si", "Si", "Si", "Si", "Si", "Zr", "Si", "Si", "Si", "Si", "Si", "Si", "Si", "Si", "Si", "Si", "Si", "Si", "Si", "Si", "Si", "Si", "Si", "Si", "Si", "Si", "Si", "Si", "Si", "Si", "Si", "Si", "Si", "Si", "Si", "Si", "Si", "Si", "Si", "Si", "Si", "Si", "Si", "Si", "Si", "Si", "Si", "Si", "Si", "Si", "Si", "Si", "Si", "Si", "Si", "Si", "Si", "Si", "Si", "Si", "Si", "Si", "Si", "Si", "Si", "Si", "Si", "Si", "Si", "Si", "Si", "Si", "Si", "Si", "Si", "Si", "Si", "Si", "Si", "Si", "Si", "Si", "Si", "Si", "Si", "Si", "Si", "Si", "Si", "Si", "Si", "Si", "Si", "Si", "Zr", "Zr", "Si", "Si", "Si", "Si", "Si", "Si", "Si", "Si", "Zr", "Zr", "Ir", "Ir", "Ir", "Ir", "Zr", "Zr", "Zr", "Zr", "Zr", "Zr", "Zr", "Zr", "Zr", "Zr", "Zr", "Zr", "Ir", "Ir", "Ir", "Ir", "Zr", "Zr", "Zr", "Zr", "Zr", "Zr", "Zr", "Zr", "Zr", "Zr", "Zr", "Zr", "Ir", "Ir", "Ir", "Ir", "Zr", "Zr", "Zr", "Zr"], "cartesian_positions_angstrom": [[-3.62, -5.258, -15.755], [-9.368, -10.692, -15.661], [-10.347, -8.004, -14.495], [-4.621, -2.518, -14.506], [-2.63, -0.261, -14.163], [-8.491, -5.415, -14.186], [-7.471, -2.063, -14.041], [-5.521, -7.381, -13.876], [-2.195, -3.158, -13.779], [-7.807, -8.655, -13.521], [-5.96, -4.582, -13.458], [-4.06, -10.177, -13.27], [-3.497, -5.287, -12.466], [-9.092, -10.628, -12.286], [-9.093, -7.111, -12.178], [-6.001, -9.484, -12.025], [-3.442, -8.354, -11.838], [-3.534, -1.684, -11.825], [-5.728, -2.774, -11.795], [-7.092, -5.843, -11.811], [-7.687, -1.051, -11.542], [-1.561, -2.81, -11.548], [-5.078, -7.062, -10.92], [-7.445, -8.042, -10.251], [-4.012, -0.147, -9.742], [-1.885, -4.1, -9.633], [-5.73, -3.788, -9.608], [-9.876, -9.331, -9.83], [-3.956, -5.33, -9.615], [-5.79, -9.927, -9.534], [-7.562, -5.24, -9.529], [-7.594, -0.114, -9.441], [-5.714, -8.22, -7.803], [-9.598, -8.09, -7.81], [-3.851, -6.753, -7.746], [-2.003, -2.712, -7.715], [-7.613, -6.759, -7.707], [-3.91, -1.304, -7.69], [-5.773, -2.677, -7.58], [-7.725, -1.424, -7.554], [-9.61, -9.471, -5.833], [-5.784, -9.483, -5.789], [-5.755, -4.111, -5.743], [-1.947, -4.078, -5.791], [-7.695, -5.435, -5.759], [-3.844, -5.468, -5.77], [-3.848, 0.036, -5.77], [-0.012, 0.046, -5.742], [-7.693, -6.8, -3.846], [-3.846, -6.8, -3.846], [-3.846, -1.36, -3.846], [-7.693, -1.36, -3.846], [-5.77, -2.72, -3.846], [-1.923, -2.72, -3.846], [-5.77, -8.159, -3.846], [-9.616, -8.159, -3.846], [-5.77, -4.08, -1.923], [-1.923, -4.08, -1.923], [-5.77, -9.519, -1.923], [-9.616, -9.519, -1.923], [-3.846, 0.0, -1.923], [0.0, 0.0, -1.923], [-3.846, -5.44, -1.923], [-7.693, -5.44, -1.923], [-3.846, -1.36, 0.0], [-7.693, -1.36, 0.0], [-3.846, -6.8, 0.0], [-7.693, -6.8, 0.0], [-5.77, -8.159, 0.0], [-9.616, -8.159, 0.0], [-1.923, -2.72, 0.0], [-5.77, -2.72, 0.0], [-5.77, -9.519, 1.923], [-9.616, -9.519, 1.923], [-1.923, -4.08, 1.923], [-5.77, -4.08, 1.923], [-3.846, -5.44, 1.923], [-7.693, -5.44, 1.923], [0.0, 0.0, 1.923], [-3.846, 0.0, 1.923], [-3.846, -6.8, 3.846], [-7.693, -6.8, 3.846], [-7.693, -1.36, 3.846], [-3.846, -1.36, 3.846], [-1.923, -2.72, 3.846], [-5.77, -2.72, 3.846], [-9.616, -8.159, 3.846], [-5.77, -8.159, 3.846], [-1.89, -4.091, 5.761], [-5.772, -4.056, 5.806], [-9.601, -9.512, 5.791], [-5.766, -9.495, 5.826], [0.007, 0.025, 5.775], [-3.837, 0.018, 5.747], [-7.675, -5.455, 5.794], [-3.832, -5.418, 5.706], [-3.757, -6.941, 7.469], [-3.809, -1.36, 7.633], [-1.892, -2.663, 7.619], [-7.666, -6.755, 7.778], [-7.711, -1.28, 7.718], [-5.794, -2.661, 7.729], [-5.761, -8.149, 7.818], [-9.495, -8.267, 7.813], [-3.791, -5.33, 9.076], [-3.546, 0.021, 9.496], [-1.941, -3.904, 9.568], [-5.761, -4.149, 9.556], [-7.829, -5.397, 9.707], [-9.52, -9.929, 9.647], [-0.052, -0.077, 9.736], [-6.138, -8.96, 10.065], [-3.61, -7.979, 10.148], [-3.881, -4.982, 11.599], [-5.322, -2.696, 11.451], [-9.231, -6.589, 11.402], [-3.854, -0.926, 11.581], [-1.833, -2.921, 11.825], [-7.375, -8.18, 11.991], [-7.378, -1.924, 11.91], [-9.693, -9.34, 12.028], [-5.112, -7.243, 12.237], [-5.184, -10.731, 12.199], [-7.072, -5.407, 12.58], [-7.809, -10.19, 13.362], [-1.916, -4.84, 13.465], [-3.836, -8.806, 13.488], [-5.838, -3.321, 13.728], [-3.462, -2.194, 14.008], [-9.206, -7.497, 14.135], [-6.36, -0.377, 14.079], [-4.438, -5.646, 14.389], [-8.314, -2.722, 14.567], [-6.327, -8.128, 14.572], [-1.514, 0.037, 15.657], [-7.269, -5.401, 15.881], [-3.443, -8.478, 16.387], [-5.406, -2.952, 16.425], [-2.412, -4.937, 16.489], [-8.234, -10.396, 16.361], [-8.745, -7.506, 16.828], [-2.988, -2.021, 16.741], [-4.855, -5.923, 16.965], [-6.811, -0.438, 16.808], [-6.278, -8.171, 17.656], [-8.231, -2.661, 17.645], [-8.979, -9.145, 19.169], [-3.258, -3.703, 19.171], [-3.549, -6.956, 19.189], [-5.479, -1.458, 19.141], [-8.534, -5.852, 19.212], [-2.748, -0.44, 19.134], [-6.01, -4.659, 19.165], [-4.047, -10.124, 19.172], [-6.267, -8.141, 20.716], [-8.239, -2.65, 20.678], [-4.856, -5.903, 21.432], [-6.78, -0.412, 21.46], [-8.716, -7.484, 21.605], [-2.979, -2.002, 21.552], [-8.186, -10.381, 21.905], [-2.44, -4.92, 21.921], [-3.404, -8.425, 22.002], [-5.396, -2.976, 21.836]]}}], "notes_on_the_results": {"notes": ["at electron barriers under 0.11 eV the Fermi level is inside r²SCAN's own conduction band, whose electrons may hold the barrier up", "in all of its cells the two crystals have mixed, so the interface isn't abrupt: the barrier there is that of the mixed layer found, and not of the contact's own crystal and face, and the interface energy includes the heat of that reaction, as far as this thin cell and short search let it go", "the search could add or remove atoms at the chemical potentials given, as if from a reservoir, and the interface energy includes what that gained; had the two crystals been their only source, with pure elements left over, the same cells would give 0.04 J/m², or less if those elements reacted in turn"]}, "run_times": ["structure search with the learned potential PET-MAD, 2 runs (164 atoms): 546 to 572 s each on 16 vCPUs (AMD EPYC, Intel Xeon).", "r²SCAN relaxation in our DFT code, 2 runs (164 atoms): 183 to 1,232 s each on 16 vCPUs (AMD EPYC, Intel Xeon).", "r²SCAN single point in our DFT code (164 atoms): 833 s on 16 vCPUs (AMD EPYC).", "r²SCAN single point in our DFT code (164 atoms): 201 s on 16 vCPUs (AMD EPYC)."]}